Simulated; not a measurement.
{"formula": "Cs2AgBiI6", "space_group": "Fm-3m", "property": "refractive index and optical absorption", "method": {"name": "r²SCAN+rVV10 by independent particles, moved to HSE06's gap, without excitons, local fields, phonons or spin–orbit coupling", "program": "dft", "known_error": "In our tests on 54 crystals with direct gaps over 1.2 eV, it missed the refractive index measured below the gap by 3% on average, while Abbe numbers were about a quarter too high, and absorption near the edge was often only half the measured."}, "notes": ["If p, d or f levels of Bi and I form a band edge, spin–orbit coupling mixes them, which can brighten a weak or forbidden transition, though not one that parity forbids.", "The onsets share the error of HSE06's gap. In our tests on 56 compounds of Tl, Pb or Bi, HSE06 without spin–orbit coupling missed the measured gap by 0.5 eV on average, and was usually too wide.", "The remaining notes are on the crystal's structure and ground state.", "r²SCAN+rVV10 puts Cu's and Ag's filled d levels too high, so such a compound's gap is typically 1 to 2 eV too narrow, and can close.", "With spin–orbit coupling a gap in r²SCAN+rVV10 is usually too narrow, so it needn't be nearer the real one than the gap without."], "caution": "Some of these results are doubtful; see the notes after them.", "values": {"refractive_index_at_long_wavelengths": 2.44, "electronic_permittivity": 5.94, "refractive_index_at_589_nm": 2.91, "abbe_number": null, "onset_of_direct_absorption_at_1_per_μm_eV": 2.4, "onset_above_band_gap_eV": 1.01, "onset_of_direct_absorption_at_10_per_μm_eV": 2.5, "direct_absorption_at_589_nm_per_μm": 0, "efficiency_of_an_ideal_solar_cell_0.5_μm_thick_by_direct_absorption_percent": 7.2}, "structure": {"cell": {"a": 12.014}, "sites": [["Cs", "8c", 0.25, 0.25, 0.25], ["Ag", "4a", 0, 0, 0], ["Bi", "4b", 0.5, 0.5, 0.5], ["I", "24e", 0.2459, 0, 0]], "relaxed_in": "r²SCAN+rVV10", "starting_structure": "a calculated one from the Materials Project"}, "ground_state": {"method": "r²SCAN+rVV10", "program": "dft", "energy_above_hull_meV_per_atom": 14, "magnetic_order": "none"}, "notes_on_the_results": {"notes": ["Every transition is moved up by 0.45 eV, which makes the least direct gap 2.39 eV, as in HSE06. The band gap in HSE06 is 1.38 eV, and without phonons nothing is absorbed between the two.", "The transition across r²SCAN+rVV10's least direct gap, at L, is forbidden or nearly so: its Kane energy 2|p|²/m is under 0.01 eV. The first transition at that point whose mean Kane energy is 1 eV or more lies 0.12 eV higher.", "Up to 9 eV, the mean ε₂, smoothed by 0.1 eV, has peaks of 11 at 3.4 eV and 6.1 at 7.1 eV.", "The index rises by 0.9204 from 656 to 486 nm, for an Abbe number of 2.1, which doesn't count, since the crystal absorbs at or near those wavelengths.", "Sunlight (AM1.5G) offers 33.5 mA/cm² above the band gap of 1.38 eV, of which a film 500 nm thick on a mirror, with no reflection at its front, absorbs 7.5 by direct transitions. With only the radiative loss of a perfect absorber with that gap, a film's efficiency would be 7.2%. With so indirect a gap a real film also absorbs with a phonon's help, as silicon does, and could be far more efficient.", "Spin–orbit coupling, which is left out, narrows the least direct gap by 0.65 eV, and may move the onsets by as much. The absorption at 589 nm could then be much stronger. A solar cell's efficiency could be far from this one."]}, "run_times": {"this_property": ["HSE06 single point (10 atoms, 4×4×4 k-mesh): 20 s on 16 vCPUs (Intel Xeon).", "r²SCAN+rVV10 single point with independent-particle optics (10 atoms, 4×4×4 k-mesh, 149 bands, k·p interpolation between the k-points): 81 s on 4 vCPUs (Intel Xeon).", "r²SCAN+rVV10 single point with independent-particle optics (10 atoms, 4×4×4 k-mesh, 1 k-point for the optics, 23 empty bands): 43 s on 4 vCPUs (Intel Xeon).", "Together these used 14 vCPU-minutes."]}}